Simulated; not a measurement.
{"material": "amorphous SiO₂/largely crystalline HfO₂ with an oxide layer of 50% Al and 50% La", "family": "dipole layers between amorphous silica and largely crystalline hafnia", "design": {"dopant": "Al", "codopant": "La", "share": 50}, "added_cations_1e14_per_cm2": {"Al": 3.63, "La": 3.63}, "method": "Learned potentials made this structure. NEP89 quenched the two films, and PET-MAD relaxed them, and then, with every mass set to 25 u, melted the middle of the stack at 5000 K, held it at 3200 K for 4.5 ps, cooled it to 1400 K in 9 ps and then to 100 K, and relaxed it. r²SCAN at 500 eV (PAW, Γ point, dipole correction) then relaxed it for up to 12 steps, towards 0.12 eV/Å. Atoms tagged 0 stayed where the potentials put them, and those tagged 2 moved as one body. The undoped stacks' and crystalline oxides' values were calculated beforehand in the DFT code, with the same PAW files. A threshold shift is the vacuum step of a blank, which is the same stack with a layer of HfO₂, less this stack's.", "check_against_measurements": "This method missed its check: for six elements, differences between mean shifts were 0.32 V off, where 0.25 was allowed and predicting no change gives 0.44. That supports a large change's direction, and not its size. The other quantities are unchecked. Measured with Al alone, in other stacks: +40 mV for each 10¹⁴/cm² (Suarez-Segovia et al., IEEE Electron Device Letters), and +0.12 V for 0.56 nm of its oxide (Zheng et al., IEEE Transactions on Electron Devices, 2022).", "limits": "There is no silicon channel, gate metal or fixed charge, and the layer was put at the interface by hand. The potentials have no explicit long-range electrostatics. PET-MAD's energies favour large dipoles more than r²SCAN's do, so it probably exaggerates differences between layers. The slab's free faces can set its gap. The melt's height is fixed by an assumed volume for each oxide, which the added thickness mostly repeats.", "note": "This is one small glass. Its step scatters from glass to glass by 0.6 to 1.2 V, depending on the layer, so only the mean of many is a prediction. A state's shares are as the DFT code divides it among the atoms, and another division would give other shares.", "zero_of_the_shifts": "The blank only adds HfO₂ to HfO₂, which should shift nothing, yet its vacuum step lies 0.26 ± 0.05 V from that of the stack with no layer, for an unknown cause. So the zero of these shifts is unsure by about that much, and those from the blank were mostly more negative than the measured ones.", "threshold_shift_of_all_cells_V": {"mean": -0.405, "standard_error": 0.08, "cells": 128, "mean_from_the_stack_with_no_layer": -0.14}, "r2SCAN": {"vacuum_step_hafnia_less_silica_eV": -1.351, "slab_gap_eV": 4.096, "highest_filled_state_shares": {"Si": 0.0, "O": 0.95, "Hf": 0.04, "Al": 0.0, "La": 0.0}, "lowest_empty_state_shares": {"Si": 0.0, "O": 0.33, "Hf": 0.16, "Al": 0.0, "La": 0.5}, "threshold_shift_V": -0.562, "largest_force_left_eV_per_angstrom": 0.109, "dopants": {"Al": {"effective_coordination_number": 3.84, "oxygen_bond_angstrom": 1.759, "share_of_its_oxygens_on_Si": 0.67, "share_of_its_oxygens_on_Hf": 0.27}, "La": {"effective_coordination_number": 6.09, "oxygen_bond_angstrom": 2.496, "share_of_its_oxygens_on_Si": 0.33, "share_of_its_oxygens_on_Hf": 0.81}}, "Si_O_Si_bridges": 41, "oxygens_on_one_Si": 14, "O_O_bonds": 0}, "structure_from_the_learned_potentials": {"cell_angstrom": [10.5, 10.5, 29.0], "elements": "Si Si O O O O Si Si O Si Si Si O O Si O O O O O Si Si Si O Si Si O O Si Si O Si O O O O O Si Si O O O O O O O O O O O Si O Si O O O Si O O O Si O O O O O O O O Si Si O O O O O O O O Hf Hf O Hf Hf O O Hf O O Hf Hf O O O Hf O O O O O O O Hf O O Hf Hf Hf Hf O O Hf Hf O O O Hf Hf O O O O O O Hf O O Hf Hf O O O O Hf O O Hf O O O Hf O Hf O Al O O O La O Al O O O O O La O O Al Al La La O", "tags": "01010001011101111101010101100000111011110001101110110101101000011001101012222211222222211221121212121111111222211221222111212212121221111122111111111111111111111111", "positions_angstrom": [[0.085, 1.847, 6.253], [1.075, 8.209, 9.295], [5.733, 1.923, 8.916], [3.691, 2.334, 12.348], [9.48, 2.924, 5.622], [9.494, 8.159, 6.193], [8.336, 3.964, 6.249], [2.279, 9.108, 11.867], [6.788, 7.422, 5.963], [2.894, 3.374, 11.337], [6.851, 1.834, 10.12], [3.784, 0.897, 13.073], [6.843, 3.628, 5.674], [9.859, 5.141, 11.993], [5.906, 7.304, 10.782], [2.956, 4.902, 11.814], [6.05, 8.552, 11.704], [1.134, 9.635, 12.886], [8.656, 5.58, 6.144], [2.884, 7.603, 11.952], [0.212, 9.227, 6.544], [10.3, 3.713, 11.404], [4.4, 2.756, 8.521], [9.386, 2.604, 12.212], [8.275, 7.118, 6.625], [8.703, 7.685, 9.682], [1.629, 9.214, 10.406], [4.267, 8.167, 5.182], [3.259, 9.254, 5.932], [3.869, 7.798, 8.3], [1.657, 8.867, 5.821], [5.261, 3.991, 5.935], [7.393, 1.812, 13.788], [8.464, 9.168, 10.197], [3.083, 0.861, 14.564], [4.216, 2.88, 5.31], [3.432, 10.23, 12.041], [6.91, 0.269, 13.943], [7.317, 5.427, 14.588], [3.56, 3.207, 9.85], [1.594, 2.156, 5.704], [10.28, 0.24, 6.057], [2.362, 7.375, 8.728], [5.023, 7.772, 9.478], [3.683, 6.237, 16.539], [8.092, 7.309, 8.245], [8.318, 1.674, 9.425], [1.306, 3.083, 11.467], [6.965, 3.051, 11.29], [3.715, 9.208, 7.502], [7.867, 2.91, 12.645], [7.696, 6.77, 10.722], [5.203, 6.975, 5.861], [7.833, 4.117, 13.718], [8.313, 3.641, 7.829], [7.832, 9.84, 13.103], [0.198, 8.688, 13.841], [0.012, 2.103, 7.855], [10.294, 7.283, 9.759], [4.516, 6.73, 7.301], [3.172, 1.799, 5.981], [5.078, 5.465, 5.235], [3.427, 1.845, 7.592], [2.753, 3.997, 15.402], [9.95, 3.713, 9.827], [3.462, 0.288, 5.425], [4.916, 3.97, 7.547], [5.265, 0.437, 13.718], [6.512, 0.592, 11.028], [9.313, 2.744, 8.723], [3.711, 6.238, 12.309], [0.502, 9.185, 8.163], [0.831, 6.039, 16.66], [4.335, 4.252, 22.006], [1.859, 2.497, 23.763], [4.668, 6.002, 23.817], [9.918, 2.495, 23.818], [1.859, 6.0, 23.764], [5.689, 9.413, 20.023], [2.158, 7.668, 16.416], [3.225, 9.499, 22.29], [7.108, 9.501, 23.762], [5.813, 7.748, 23.392], [0.561, 4.244, 23.393], [4.335, 0.75, 22.006], [1.807, 7.75, 21.805], [0.56, 7.746, 23.392], [5.744, 5.976, 19.99], [7.805, 1.034, 18.07], [0.564, 0.745, 23.393], [8.476, 9.498, 22.29], [3.934, 6.216, 13.865], [5.536, 7.689, 18.192], [9.588, 0.747, 22.005], [6.889, 4.262, 19.721], [7.058, 7.746, 21.805], [5.092, 0.476, 18.055], [1.859, 9.497, 23.763], [3.57, 9.368, 16.558], [7.109, 6.001, 23.765], [0.276, 5.874, 19.326], [2.765, 9.754, 20.021], [9.494, 5.652, 17.604], [0.458, 2.638, 19.988], [5.718, 2.422, 19.754], [1.729, 1.038, 19.667], [1.535, 4.368, 19.726], [3.224, 6.002, 22.29], [5.81, 0.748, 23.393], [4.667, 9.498, 23.817], [7.105, 2.497, 23.762], [4.285, 2.588, 18.31], [4.707, 0.408, 15.896], [9.918, 5.996, 23.815], [1.808, 4.249, 21.807], [3.02, 5.744, 20.208], [8.474, 2.495, 22.291], [8.475, 5.996, 22.29], [4.665, 2.502, 23.818], [8.28, 4.018, 18.145], [3.063, 2.56, 20.115], [2.58, 1.375, 17.814], [9.585, 4.244, 22.006], [8.232, 2.445, 20.192], [3.225, 2.501, 22.29], [7.057, 0.748, 21.806], [2.838, 7.63, 18.494], [5.81, 4.25, 23.394], [4.252, 5.991, 18.574], [7.055, 4.25, 21.807], [8.202, 5.936, 20.164], [1.808, 0.751, 21.805], [9.586, 7.747, 22.003], [7.056, 7.645, 19.671], [5.027, 2.304, 16.334], [2.862, 4.277, 18.134], [6.759, 0.649, 19.735], [5.897, 4.88, 15.192], [4.336, 7.75, 22.004], [9.918, 9.496, 23.817], [9.538, 2.26, 18.53], [8.594, 7.448, 18.043], [4.219, 9.194, 18.634], [8.243, 9.422, 20.074], [4.102, 5.145, 15.194], [5.469, 4.303, 18.118], [5.123, 6.098, 11.473], [1.376, 7.916, 14.663], [8.837, 9.627, 16.996], [0.357, 3.779, 17.647], [1.748, 4.489, 16.704], [9.822, 7.764, 12.894], [9.981, 9.668, 14.946], [6.759, 10.486, 15.564], [0.745, 8.857, 17.305], [9.598, 1.697, 16.454], [7.321, 2.892, 16.147], [8.343, 5.384, 15.878], [0.049, 0.432, 18.711], [8.805, 6.482, 12.381], [7.343, 9.655, 11.434], [0.718, 8.112, 19.61], [1.12, 0.679, 16.005], [7.493, 6.604, 13.556]]}, "structure_after_r2SCAN": {"cell_angstrom": [10.5, 10.5, 29.0], "elements": "Si Si O O O O Si Si O Si Si Si O O Si O O O O O Si Si Si O Si Si O O Si Si O Si O O O O O Si Si O O O O O O O O O O O Si O Si O O O Si O O O Si O O O O O O O O Si Si O O O O O O O O Hf Hf O Hf Hf O O Hf O O Hf Hf O O O Hf O O O O O O O Hf O O Hf Hf Hf Hf O O Hf Hf O O O Hf Hf O O O O O O Hf O O Hf Hf O O O O Hf O O Hf O O O Hf O Hf O Al O O O La O Al O O O O O La O O Al Al La La O", "tags": "01010001011101111101010101100000111011110001101110110101101000011001101012222211222222211221121212121111111222211221222111212212121221111122111111111111111111111111", "positions_angstrom": [[0.085, 1.847, 6.253], [1.068, 8.197, 9.29], [5.733, 1.923, 8.916], [3.719, 2.379, 12.376], [9.48, 2.924, 5.622], [9.494, 8.159, 6.193], [8.336, 3.964, 6.249], [2.309, 9.115, 11.868], [6.788, 7.422, 5.963], [2.903, 3.385, 11.331], [6.856, 1.818, 10.101], [3.812, 0.909, 13.047], [6.843, 3.628, 5.674], [9.862, 5.099, 12.002], [5.92, 7.286, 10.772], [2.935, 4.938, 11.726], [6.07, 8.539, 11.687], [1.201, 9.588, 12.956], [8.656, 5.58, 6.144], [2.972, 7.638, 11.974], [0.212, 9.227, 6.544], [10.313, 3.682, 11.4], [4.4, 2.756, 8.521], [9.406, 2.544, 12.177], [8.275, 7.118, 6.625], [8.718, 7.655, 9.677], [1.585, 9.179, 10.44], [4.267, 8.167, 5.182], [3.259, 9.254, 5.932], [3.869, 7.798, 8.3], [1.657, 8.867, 5.821], [5.261, 3.991, 5.935], [7.424, 1.745, 13.748], [8.484, 9.143, 10.167], [3.124, 0.787, 14.538], [4.216, 2.88, 5.31], [3.412, 10.297, 11.969], [6.929, 0.205, 13.888], [7.34, 5.311, 14.591], [3.57, 3.199, 9.851], [1.594, 2.156, 5.704], [10.28, 0.24, 6.057], [2.362, 7.375, 8.728], [5.022, 7.761, 9.48], [3.716, 6.045, 16.504], [8.092, 7.309, 8.245], [8.324, 1.666, 9.414], [1.322, 3.066, 11.486], [6.966, 3.019, 11.276], [3.715, 9.208, 7.502], [7.886, 2.852, 12.613], [7.706, 6.75, 10.725], [5.203, 6.975, 5.861], [7.866, 4.052, 13.676], [8.313, 3.641, 7.829], [7.875, 9.799, 13.048], [0.238, 8.58, 13.824], [0.012, 2.103, 7.855], [10.303, 7.245, 9.733], [4.516, 6.73, 7.301], [3.172, 1.799, 5.981], [5.078, 5.465, 5.235], [3.427, 1.845, 7.592], [2.773, 3.85, 15.332], [9.963, 3.703, 9.825], [3.462, 0.288, 5.425], [4.916, 3.97, 7.547], [5.29, 0.401, 13.65], [6.528, 0.564, 10.996], [9.313, 2.744, 8.723], [3.729, 6.223, 12.294], [0.502, 9.185, 8.163], [0.869, 5.854, 16.636], [4.354, 4.021, 21.964], [1.877, 2.265, 23.721], [4.686, 5.77, 23.775], [9.936, 2.263, 23.776], [1.877, 5.768, 23.722], [5.716, 9.189, 19.976], [2.199, 7.495, 16.364], [3.243, 9.267, 22.248], [7.126, 9.269, 23.72], [5.831, 7.516, 23.35], [0.579, 4.013, 23.351], [4.353, 0.518, 21.964], [1.826, 7.518, 21.763], [0.578, 7.514, 23.35], [5.776, 5.766, 19.948], [7.852, 0.813, 18.032], [0.582, 0.514, 23.351], [8.494, 9.266, 22.248], [3.936, 6.114, 13.849], [5.577, 7.476, 18.14], [9.606, 0.515, 21.963], [6.921, 4.043, 19.685], [7.076, 7.514, 21.763], [5.132, 0.277, 18.019], [1.877, 9.266, 23.721], [3.62, 9.165, 16.493], [7.128, 5.769, 23.723], [0.317, 5.646, 19.31], [2.807, 9.543, 19.971], [9.547, 5.44, 17.596], [0.5, 2.412, 19.952], [5.746, 2.204, 19.73], [1.768, 0.817, 19.611], [1.585, 4.139, 19.682], [3.242, 5.77, 22.249], [5.828, 0.516, 23.351], [4.685, 9.266, 23.775], [7.124, 2.266, 23.72], [4.333, 2.381, 18.278], [4.73, 0.244, 15.846], [9.936, 5.764, 23.773], [1.826, 4.017, 21.765], [3.054, 5.518, 20.161], [8.493, 2.264, 22.249], [8.493, 5.765, 22.248], [4.683, 2.27, 23.776], [8.34, 3.804, 18.124], [3.095, 2.334, 20.068], [2.617, 1.157, 17.759], [9.604, 4.012, 21.964], [8.26, 2.214, 20.152], [3.243, 2.269, 22.248], [7.076, 0.516, 21.764], [2.881, 7.42, 18.448], [5.828, 4.018, 23.352], [4.291, 5.782, 18.53], [7.073, 4.018, 21.765], [8.231, 5.707, 20.123], [1.826, 0.519, 21.764], [9.604, 7.516, 21.961], [7.085, 7.425, 19.628], [5.064, 2.123, 16.311], [2.916, 4.065, 18.081], [6.783, 0.431, 19.691], [5.91, 4.75, 15.139], [4.354, 7.518, 21.962], [9.936, 9.264, 23.775], [9.576, 2.05, 18.509], [8.66, 7.245, 18.033], [4.255, 8.987, 18.575], [8.278, 9.205, 20.022], [4.121, 4.99, 15.136], [5.526, 4.087, 18.09], [5.153, 6.082, 11.481], [1.383, 7.741, 14.622], [8.89, 9.416, 16.999], [0.422, 3.578, 17.62], [1.795, 4.313, 16.664], [9.854, 7.724, 12.824], [10.006, 9.53, 14.939], [6.778, 10.389, 15.498], [0.783, 8.642, 17.267], [9.612, 1.583, 16.411], [7.365, 2.734, 16.116], [8.362, 5.207, 15.88], [0.091, 0.229, 18.638], [8.808, 6.434, 12.391], [7.366, 9.633, 11.39], [0.76, 7.889, 19.555], [1.121, 0.592, 15.92], [7.546, 6.542, 13.619]]}, "run_times": ["melt and quench of 2 cells with the learned potential PET-MAD, 64 runs (164 atoms): 2,289 to 4,539 s each on 4 vCPUs (AMD EPYC, Intel Xeon).", "r²SCAN relaxation, 128 runs (164 atoms): 127 to 995 s each on 16 vCPUs (AMD EPYC, Intel Xeon).", "HSE06 single point, 4 runs (164 atoms): 463 to 758 s each on 16 vCPUs (AMD EPYC)."]}